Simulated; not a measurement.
{"property": "XPS core-level shifts at a defect", "host": "monoclinic ZrO₂", "formula": "ZrO2", "space_group": "P2_1/c", "defect": "Y on a site of Zr next to Y on a site of Zr", "symbol": "Y_Zr–Y_Zr(0)", "charge": 0, "series": ["Core-level shifts of Y in monoclinic ZrO₂", "Core-level shifts of the host's atoms around a guest on a site of Zr next to Y on a site of Zr in monoclinic ZrO₂"], "method": "Every value is calculated by DFT, and not measured, in the plane-wave PAW program VASP 6.6.1. The cell has 144 sites, on a lattice from r²SCAN in our DFT code, with one mean-value k-point, a cutoff of 410 eV and the PAW files O, Y_sv and Zr_sv. The start is the lowest state of this charge in an earlier search of many sites, shapes and spins, in r²SCAN and HSE06. Its relaxation is in the meta-GGA r²SCAN, as a closed shell. That state's bonds, charges and core levels are used to choose at most three atoms, within 5.5 Å of the defect. On that structure, r²SCAN, the screened hybrid HSE06 and the GGA PBEsol give each one's binding energy as the difference of two total energies (ΔSCF), without and with a whole core hole. Its electron leaves the cell, the valence electrons relax, and the atoms and the other core electrons are held. The hole has no spin, and there is no spin–orbit coupling. Such an energy holds a constant of the PAW file, so only its shift is given, from a reference in the same supercell. Our own code aligns each cell with the perfect one by its far atoms' core levels, and takes out the potential of a charged defect's images, as Kumagai and Oba's point charges (Phys. Rev. B 89, 195205) in the crystal's calculated static permittivity. Bader charges are from critic2, with the smooth valence density summed in the whole density's basins, so they can differ from all-electron ones. The warm-ups start from neutral atoms' density, which in a charged cell draws a harmless warning from VASP's mixer (BRMIX).", "definitions": "A positive shift is to a higher binding energy. It's that between two peaks of one sample, with one Fermi level, in the limit of few defects. A defect that moves the Fermi level also moves all the peaks together, which isn't counted. A charged defect's own potential is counted, with no screening by free carriers or by a nearby defect of the other sign. The initial-state part is from the Kohn–Sham core level in the ground state, and the screening part is the rest, which is negative where the electrons screen the hole better than at the reference. The final state is the one that an SCF with a closed shell reached, and there are no satellites, widths or intensities. Few atoms lie beside a dilute defect, so a shift doesn't show that its peak could be seen. A small v is a vacancy.", "lab_check": "This method missed its lab check, whose mark was a mean miss of 25%. On 36 shifts of a host's atom with one or two known bonds changed, r²SCAN's mean miss was 0.63 eV, or 56% of the measured shifts' mean size (59% in HSE06 and 52% in PBEsol). Of the 34 that were measured at 0.3 eV or more, it gave 33 the right sign and 1 almost no shift, but it gave the smaller shift of Si–H in silicon the wrong sign. All are lines of O, C, Si, Ge or As, so no metal's line was checked, and none was measured at a lone defect in a bulk crystal. They are of the same bond at a surface, at an interface or in a film, where its strain, screening and charge differ. Our shift was too large in 13 of the 14 where our defect was charged (mostly O–H), and too small in 15 of the 22 where it was neutral. On 6 shifts between two forms of a guest, mostly in heavily doped or implanted samples, r²SCAN's mean miss was 2.55 eV (89%), with every sign right. Most of that miss is from two shifts in SiO₂ between forms of opposite charge, which it made about 2.5 times too large.", "known_error": "In our tests in r²SCAN, a cell about twice as large moved 35 shifts at 16 charged defects by a mean 0.02 eV (1.5% of their mean size) and at most 0.08, and 12 shifts at 6 neutral ones by a mean 0.04 eV (6%) and at most 0.15, at a deep defect in silicon. A cutoff of 600 eV with harder PAW files for the light elements moved 20 shifts by a mean 0.01 eV (0.7%). Like atoms' core levels in the perfect cells differ by up to 0.04 eV, and mostly by under 0.01, so a shift of under 0.1 eV means little. Searching 61 defects again, with three times the random moves, found a lower state at 7 of their 183 stable charges (4%).", "lines": [{"line": "Y 3d", "atom": "Y1", "which": "the defect's own Y", "neighbours_in_r²SCAN": "6 O at 2.16 to 2.31 Å", "Bader_charge_in_r²SCAN_e": 2.21, "against": "the line of Y_Zr(-1) in the same crystal", "shift_eV": {"r²SCAN": 0.45, "HSE06": 0.48, "PBEsol": 0.43}, "agreement_between_methods": "The three methods agree on the sign. They span 0.05 eV, or 11% of their mean size.", "parts_in_r²SCAN_eV": {"initial_state": 0.47, "screening": -0.02}, "alignment_and_images_included_in_r²SCAN_eV": 0.11, "reference_sites_in_r²SCAN": [{"neighbours": "7 O at 2.17 to 2.36 Å", "Bader_charge_e": 2.23}]}, {"line": "O 1s", "atom": "O9", "which": "the O whose bonds the defect changes most, or one of several such, which is on or near a site of its own, 2.2 Å from the nearest part of the defect", "neighbours_in_r²SCAN": "1 O at 1.49 Å, 1 Zr at 2.21 Å and 1 Y at 2.23 Å", "Bader_charge_in_r²SCAN_e": -0.74, "against": "the line of O on the same kind of site in the perfect crystal", "note": "With the hole the lowest empty level lies only 0.18 eV in PBEsol above the highest filled one, at this k-point, and the far atoms feel only part of the charge that they do of a hole in the perfect crystal (74% in PBEsol). So some charge may have fallen towards that hole, or another final state may lie close by, and this shift is less sure.", "shift_eV": {"r²SCAN": 2.5, "HSE06": 2.66, "PBEsol": 2.33}, "shift_from_the_mean_line_of_all_its_sites_eV": {"r²SCAN": 2.28, "HSE06": 2.41, "PBEsol": 2.11}, "agreement_between_methods": "The three methods agree on the sign. They span 0.33 eV, or 13% of their mean size.", "parts_in_r²SCAN_eV": {"initial_state": 2.29, "screening": 0.21}, "alignment_and_images_included_in_r²SCAN_eV": -0.1, "reference_sites_in_r²SCAN": [{"share": 0.5, "neighbours": "4 Zr at 2.15 to 2.27 Å", "Bader_charge_e": -1.36, "shift_from_the_mean_eV": 0.22}, {"is_this_atom's": true, "share": 0.5, "neighbours": "3 Zr at 2.05 to 2.16 Å", "Bader_charge_e": -1.3, "shift_from_the_mean_eV": -0.22}]}, {"line": "O 1s", "atom": "O14", "which": "of the O at and around the defect, the one with the largest initial-state shift, which is on or near a site of its own, 2.3 Å from the nearest part of the defect", "neighbours_in_r²SCAN": "1 O at 1.49 Å, 2 Zr at 2.24 to 2.26 Å and 1 Y at 2.34 Å", "Bader_charge_in_r²SCAN_e": -0.75, "against": "the line of O on the same kind of site in the perfect crystal", "note": "With the hole the lowest empty level lies only 0.13 eV in PBEsol above the highest filled one, at this k-point. So some charge may have fallen towards that hole, or another final state may lie close by, and this shift is less sure.", "shift_eV": {"r²SCAN": 2.81, "HSE06": 2.96, "PBEsol": 2.68}, "shift_from_the_mean_line_of_all_its_sites_eV": {"r²SCAN": 2.58, "HSE06": 2.71, "PBEsol": 2.45}, "agreement_between_methods": "The three methods agree on the sign. They span 0.28 eV, or 10% of their mean size.", "parts_in_r²SCAN_eV": {"initial_state": 2.62, "screening": 0.19}, "alignment_and_images_included_in_r²SCAN_eV": -0.1, "reference_sites_in_r²SCAN": [{"share": 0.5, "neighbours": "4 Zr at 2.15 to 2.27 Å", "Bader_charge_e": -1.36, "shift_from_the_mean_eV": 0.22}, {"is_this_atom's": true, "share": 0.5, "neighbours": "3 Zr at 2.05 to 2.16 Å", "Bader_charge_e": -1.3, "shift_from_the_mean_eV": -0.22}]}], "structure_in_r²SCAN": {"shape": "One Y lies on a 7-fold site of Zr, with 6 O at 2.16 to 2.31 Å. One Y lies on a 7-fold site of Zr, with 7 O at 2.17 to 2.34 Å. Those two atoms are 3.64 Å apart. Of the host's other atoms, these have drawn together: O–O from 2.80 to 1.49 Å.", "largest_force_eV_per_Å": 0.03, "triplet_above_the_closed_shell_at_this_structure_and_k_point_eV": 3.23, "nearest_and_most_shifted_atoms": {"columns": "atom, x, y and z (Å from the defect's middle), Bader charge (e), and initial-state shift (eV; O 1s, Y 3d and Zr 3d) from its own site in the perfect crystal, or for one of the defect's own atoms from its reference", "rows": ["Y1 -0.238 1.216 1.332 +2.21 +0.47", "Y2 0.238 -1.216 -1.332 +2.21 +0.43", "O3 0.455 2.701 2.746 -1.36 -0.12", "O4 0.896 -2.667 0.138 -1.37 -0.16", "O5 -2.102 2.190 0.790 -1.33 -0.12", "O6 -1.463 -0.485 1.911 -1.33 -0.28", "O7 -1.698 -2.170 -1.694 -1.32 -0.18", "O8 1.315 -2.669 -2.621 -1.36 +0.02", "O9 -1.025 0.602 -1.581 -0.74 +2.29", "O10 1.312 -0.005 0.255 -1.40 -0.30", "O11 1.735 0.109 -2.471 -1.37 -0.13", "O12 0.849 2.751 0.005 -1.36 -0.11", "O13 0.898 0.048 2.974 -1.36 -0.24", "O14 -0.929 0.017 -2.946 -0.75 +2.62", "Zr15 2.439 -3.698 -0.938 +2.66 -0.01", "Zr16 1.981 3.768 1.680 +2.66 -0.01", "Zr17 0.643 1.206 -4.004 +2.66 +0.20", "O18 -0.287 0.294 -5.690 -1.31 +0.21"]}, "references": {"Y_Zr(-1)": "One Y lies on a 7-fold site of Zr, with 7 O at 2.17 to 2.36 Å."}, "primitive_cell_Å": ["5.1534 0.0000 -0.0098", "0.0000 5.2249 0.0000", "-0.8617 0.0000 5.2606"], "supercell_matrix": [[-1, -2, -1], [1, -2, 1], [-2, 1, 1]], "nearest_image_Å": 12.5}, "run_times": ["r²SCAN relaxation in VASP, with core levels and a triplet's single point, 2 runs (144 atoms): 869 to 1,583 s each on 16 vCPUs (AMD EPYC, Intel Xeon).", "r²SCAN relaxation of the perfect cell in VASP, with core levels and Bader charges (144 atoms): 405 s on 16 vCPUs (AMD EPYC).", "r²SCAN single point in VASP, and its Bader charges in critic2, 3 runs (144 atoms): 234 to 312 s each on 16 vCPUs (AMD EPYC).", "r²SCAN single points without a core hole and with each, in VASP, from a semilocal warm-up, 3 runs (144 atoms): 598 to 1,817 s each on 16 vCPUs (AMD EPYC).", "HSE06 single point without a core hole, in VASP, from a semilocal warm-up, 3 runs (144 atoms): 1,072 to 1,351 s each on 16 vCPUs (AMD EPYC, Intel Xeon).", "HSE06 single point with a core hole, in VASP, from a semilocal warm-up, 6 runs (144 atoms): 881 to 1,416 s each on 16 vCPUs (AMD EPYC, Intel Xeon).", "PBEsol single points without a core hole and with each, in VASP, from a semilocal warm-up, 3 runs (144 atoms): 523 to 879 s each on 16 vCPUs (AMD EPYC, Intel Xeon).", "PBEsol single point without a core hole, in VASP, from a semilocal warm-up (144 atoms): 140 s on 16 vCPUs (AMD EPYC)."]}